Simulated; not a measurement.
{"material": "amorphous Si₀.₈Ga₀.₂O₁.₉ on monolayer WS₂", "family": "amorphous insulators on monolayer channels", "design": {"channel": "WS2", "host": "Si", "guest": "Ga", "share": 0.2, "nitrogen": 0}, "what": "one periodic stack of amorphous Si₀.₈Ga₀.₂O₁.₉ and monolayer WS₂, with two interfaces", "formula": "Ga8W12H8O80S24Si32", "method": "A stack is periodic, with one perfect trigonal prismatic sheet of 12 formula units between the two faces of a film of the insulator. The film was melted and quenched alone by the learned potential PET-MAD, with every mass set to 25 u, and four hydrogens on each face, which extra anions balance (two H₂O in an oxide). Restraints kept it within 21 Å, the anions apart, and each hydrogen on an anion near its face. That potential, with D3's dispersion, laid the sheet on the film and set the stack's height. Then r²SCAN+rVV10 relaxed its atoms for up to about eight steps at Γ, and r²SCAN at one other k-point lined up the sheet and the film's middle by the potentials at their atoms. The insulator's edges are medians over 6 cells of the glass alone, which PET-MAD quenched and r²SCAN relaxed. They are from PBE0 with 1/ε∞ of exact exchange, in one snapshot of PET-MAD's zero-point and 300 K vibrations. The sheet is cut from the 2H crystal, as r²SCAN+rVV10 relaxes that. Its edges are the free sheet's in HSE06, each moved as spin–orbit coupling moves r²SCAN's. The code is our DFT code, but for the crystal, the spin–orbit shifts and the glass's ε∞, which are VASP's.", "check_against_measurements": {"summary": "This method failed its check, against 20 barriers for holes by photoemission on MoS₂ and WS₂ of one or more layers. A change of insulator was 1.31 eV off (root mean square), where 0.5 was allowed and predicting no change gives 1.28. The values were 1.0 eV off, and the worst, one each of TiO₂ and ZnO, 2.5 eV. Three changes of channel on silica were 0.95 eV off, against 0.57. Six conduction edges by internal photoemission were from 0.4 eV too low to 1.4 eV too high. These figures are from before hydrogen was tethered to the anions in the melt. The channel's gap, which the barrier for electrons subtracts, is unchecked, as are the density, the permittivity and the bonds.", "properties": {}}, "caveats": ["The barriers rest on the dipoles of the film's faces, which the potential and the assumed amount of hydrogen set, and the standard errors leave that out. The potential feels no long-range field, and nothing keeps a film unpolarised. So a stack's barriers are for the film's middle, between faces whose own can differ by 2 eV. An insulator that is grown on a sheet may meet it quite differently, and its screening of the sheet's gap isn't included.", "A stack has a gap if r²SCAN gives it over 0.3 eV at its one k-point. The others are averaged in, and the mean is unsound if they are the majority.", "By our own rule, a cell is partly crystallised if its cations' strongest Bragg peak is over half a perfect crystal's. Glassy ones have 0.15 to 0.4 of it, and some lie between.", "The hybrid's gaps of these glasses can miss those of real films by about 2 eV either way. Silica's is 9.9 eV against a measured 8.9 (Afanas'ev and Stesmans, 2000).", "The quick quench leaves defects in some films, such as molecules of water, or silicon with under four anions."], "against_photoemission": "This very pair wasn't compared. In the check's SiO₂ on monolayer WS₂, the barrier for holes is 0.97 eV above one group's measured value. In the check's SiO₂ on multilayer WS₂, the insulator's conduction edge over the channel's valence edge is 0.59 eV above one group's measured value, and the barrier for holes is 0.85 eV above one group's measured value. This design may miss by another amount.", "this_stack": {"electron_barrier_ev": 2.396, "hole_barrier_ev": 3.733, "r2scan_gap_at_one_k_point_ev": 2.464}, "mean_of_all_stacks": {"electron_barrier_ev": 1.771, "hole_barrier_ev": 4.358, "percent_with_a_gap": 93.75}, "partly_crystallised": false, "strongest_bragg_peak_of_the_cations": 0.218, "closest_pair_across_without_hydrogen": {"atoms": "S–O", "angstrom": 2.95}, "hydrogens_on_no_anion": 0, "oxygens_with_two_or_more_hydrogens": 3, "silicons_with_under_four_anions": 0, "quench_ps": 13.8, "structure_from_learned_potential": {"lattice_angstrom": [[10.97, 0.0, 0.0], [-5.485, 9.5, 0.0], [0.0, 0.0, 26.503]], "sites_fractional": [["W", 0.1771, 0.688, 0.0567], ["S", 0.8436, 0.3544, 0.9978], ["S", 0.8424, 0.3552, 0.1149], ["W", 0.3425, 0.0208, 0.0563], ["S", 0.0098, 0.6868, 0.9981], ["S", 0.0097, 0.6884, 0.1154], ["W", 0.1758, 0.1875, 0.0569], ["S", 0.8434, 0.8549, 0.9976], ["S", 0.8439, 0.8545, 0.1147], ["W", 0.3433, 0.5211, 0.0568], ["S", 0.0095, 0.1893, 0.9987], ["S", 0.0091, 0.1875, 0.1159], ["W", 0.509, 0.854, 0.0565], ["S", 0.1761, 0.5202, 0.998], ["S", 0.1767, 0.5215, 0.1159], ["W", 0.5096, 0.3543, 0.0564], ["S", 0.1758, 0.0218, 0.9975], ["S", 0.176, 0.0209, 0.1155], ["W", 0.6761, 0.687, 0.0562], ["S", 0.3421, 0.354, 0.9978], ["S", 0.3428, 0.3541, 0.1156], ["W", 0.8432, 0.0218, 0.0565], ["S", 0.5098, 0.6874, 0.9975], ["S", 0.5106, 0.6885, 0.1156], ["W", 0.6758, 0.1875, 0.0561], ["S", 0.3428, 0.8543, 0.9973], ["S", 0.3431, 0.8552, 0.1153], ["W", 0.8421, 0.5213, 0.0565], ["S", 0.5097, 0.1877, 0.9972], ["S", 0.5095, 0.1875, 0.1152], ["W", 0.0106, 0.8547, 0.0564], ["S", 0.6763, 0.5208, 0.9972], ["S", 0.676, 0.5215, 0.1154], ["W", 0.0099, 0.3546, 0.0571], ["S", 0.6767, 0.0209, 0.9975], ["S", 0.6758, 0.0211, 0.1147], ["Si", 0.5796, 0.543, 0.6288], ["O", 0.1729, 0.1838, 0.8122], ["O", 0.5594, 0.7327, 0.3948], ["O", 0.4068, 0.4454, 0.5217], ["O", 0.1755, 0.0674, 0.3101], ["O", 0.9694, 0.9076, 0.812], ["O", 0.6332, 0.1852, 0.8253], ["Si", 0.4649, 0.8001, 0.3781], ["Si", 0.1473, 0.569, 0.4018], ["Si", 0.3321, 0.3062, 0.7925], ["O", 0.9538, 0.9639, 0.5353], ["O", 0.609, 0.2216, 0.4184], ["Si", 0.4983, 0.0808, 0.5295], ["O", 0.423, 0.4085, 0.6204], ["O", 0.2375, 0.8637, 0.3226], ["O", 0.0967, 0.8695, 0.2442], ["O", 0.0162, 0.1887, 0.4814], ["O", 0.7041, 0.4267, 0.7818], ["Si", 0.7263, 0.2887, 0.463], ["Si", 0.0271, 0.4101, 0.7708], ["O", 0.4982, 0.9388, 0.5437], ["O", 0.0843, 0.8907, 0.388], ["Si", 0.3156, 0.3566, 0.5713], ["O", 0.189, 0.3892, 0.578], ["Si", 0.1076, 0.0296, 0.7838], ["Si", 0.6102, 0.887, 0.5419], ["O", 0.0689, 0.1969, 0.6481], ["O", 0.9714, 0.6132, 0.6501], ["Ga", 0.9083, 0.0473, 0.3593], ["Si", 0.2739, 0.5229, 0.7763], ["Si", 0.0399, 0.2874, 0.6073], ["O", 0.3555, 0.0839, 0.383], ["Si", 0.7916, 0.2629, 0.8481], ["O", 0.8216, 0.4192, 0.8662], ["O", 0.6642, 0.8766, 0.5971], ["Si", 0.3335, 0.7418, 0.698], ["O", 0.149, 0.532, 0.8078], ["Ga", 0.7986, 0.9545, 0.257], ["O", 0.7748, 0.6432, 0.8536], ["O", 0.7961, 0.1964, 0.2142], ["O", 0.8941, 0.7979, 0.6316], ["O", 0.9027, 0.2857, 0.8024], ["O", 0.0675, 0.652, 0.423], ["O", 0.7461, 0.9238, 0.6916], ["O", 0.3694, 0.6656, 0.7452], ["O", 0.6354, 0.6034, 0.572], ["Ga", 0.1951, 0.1987, 0.6894], ["Si", 0.9853, 0.5361, 0.3081], ["Ga", 0.7201, 0.7758, 0.4244], ["Si", 0.8564, 0.6547, 0.6663], ["O", 0.4048, 0.0502, 0.4781], ["O", 0.5627, 0.0915, 0.284], ["O", 0.9805, 0.0297, 0.2278], ["O", 0.0234, 0.2236, 0.3818], ["O", 0.8511, 0.395, 0.2882], ["O", 0.2798, 0.0955, 0.6601], ["Si", 0.218, 0.9839, 0.3513], ["O", 0.8648, 0.7257, 0.7204], ["O", 0.0742, 0.5005, 0.348], ["O", 0.3078, 0.6833, 0.3935], ["Si", 0.5735, 0.2612, 0.7873], ["O", 0.4518, 0.2798, 0.8165], ["O", 0.3595, 0.4627, 0.8074], ["Si", 0.9925, 0.7214, 0.3908], ["Si", 0.007, 0.2799, 0.4358], ["Si", 0.2804, 0.0739, 0.5976], ["O", 0.5218, 0.1747, 0.7357], ["O", 0.9856, 0.3859, 0.632], ["O", 0.6562, 0.2067, 0.5153], ["Si", 0.0449, 0.9723, 0.2705], ["Ga", 0.7524, 0.2063, 0.2866], ["Si", 0.9111, 0.0779, 0.5232], ["O", 0.8078, 0.178, 0.8942], ["O", 0.6631, 0.6269, 0.4769], ["O", 0.9106, 0.6867, 0.5254], ["O", 0.1283, 0.4463, 0.4396], ["O", 0.0947, 0.6352, 0.2634], ["Ga", 0.3472, 0.0339, 0.72], ["O", 0.1693, 0.9172, 0.5816], ["O", 0.3496, 0.861, 0.2393], ["O", 0.8124, 0.0847, 0.3079], ["O", 0.4762, 0.8315, 0.6656], ["O", 0.4808, 0.8277, 0.3178], ["O", 0.4386, 0.1199, 0.5785], ["O", 0.8525, 0.6903, 0.4238], ["O", 0.9694, 0.4654, 0.7253], ["O", 0.0079, 0.1061, 0.8967], ["Ga", 0.9839, 0.8398, 0.5679], ["O", 0.2843, 0.8506, 0.7114], ["O", 0.3371, 0.2957, 0.7318], ["O", 0.2066, 0.6101, 0.6677], ["O", 0.6223, 0.9196, 0.2331], ["O", 0.7274, 0.7551, 0.2261], ["O", 0.7009, 0.5198, 0.6534], ["Si", 0.0366, 0.5186, 0.669], ["Si", 0.9406, 0.7676, 0.8423], ["O", 0.4976, 0.9468, 0.4056], ["O", 0.8504, 0.9505, 0.4168], ["Si", 0.8075, 0.5253, 0.8263], ["O", 0.5236, 0.7291, 0.5171], ["O", 0.2343, 0.0033, 0.7751], ["Si", 0.8096, 0.6097, 0.4803], ["O", 0.0309, 0.8379, 0.8936], ["O", 0.1492, 0.3844, 0.7431], ["Si", 0.5476, 0.5975, 0.5229], ["O", 0.9061, 0.9107, 0.31], ["O", 0.9684, 0.653, 0.8118], ["O", 0.2501, 0.1891, 0.5693], ["O", 0.9391, 0.6401, 0.3372], ["O", 0.7674, 0.4506, 0.4721], ["O", 0.743, 0.9899, 0.5071], ["O", 0.9189, 0.1775, 0.5702], ["O", 0.047, 0.044, 0.7278], ["Si", 0.4646, 0.0708, 0.4207], ["Si", 0.6173, 0.8268, 0.6548], ["Si", 0.5042, 0.9272, 0.269], ["O", 0.8585, 0.279, 0.4433], ["Si", 0.1953, 0.8058, 0.2649], ["O", 0.5708, 0.6616, 0.6611], ["Ga", 0.8912, 0.895, 0.6972], ["H", 0.8249, 0.2764, 0.1916], ["H", 0.7926, 0.7626, 0.1998], ["H", 0.6437, 0.7416, 0.2084], ["H", 0.7225, 0.1121, 0.1974], ["H", 0.0297, 0.7748, 0.9192], ["H", 0.0721, 0.1489, 0.8684], ["H", 0.8761, 0.1446, 0.8932], ["H", 0.0014, 0.0157, 0.9014]]}, "structure_after_r2scan": {"lattice_angstrom": [[10.97, 0.0, 0.0], [-5.485, 9.5, 0.0], [0.0, 0.0, 26.503]], "sites_fractional": [["W", 0.1752, 0.7124, 0.0585], ["S", 0.8418, 0.3798, 0.9988], ["S", 0.8407, 0.3794, 0.1169], ["W", 0.341, 0.0458, 0.0578], ["S", 0.0082, 0.7117, 0.9998], ["S", 0.0079, 0.7128, 0.1175], ["W", 0.1743, 0.2124, 0.0581], ["S", 0.8417, 0.8796, 0.9986], ["S", 0.8412, 0.8796, 0.1168], ["W", 0.3412, 0.5454, 0.0581], ["S", 0.0085, 0.2147, 0.9992], ["S", 0.0081, 0.2124, 0.1174], ["W", 0.5069, 0.8782, 0.0578], ["S", 0.1746, 0.5458, 0.999], ["S", 0.1753, 0.546, 0.1177], ["W", 0.5078, 0.379, 0.0579], ["S", 0.1745, 0.0461, 0.9987], ["S", 0.175, 0.046, 0.1174], ["W", 0.6746, 0.7126, 0.0577], ["S", 0.3408, 0.3788, 0.9987], ["S", 0.3413, 0.3787, 0.1173], ["W", 0.8418, 0.0466, 0.0577], ["S", 0.5074, 0.7118, 0.9986], ["S", 0.508, 0.7122, 0.1172], ["W", 0.6742, 0.2125, 0.0575], ["S", 0.3406, 0.8785, 0.9986], ["S", 0.3414, 0.8798, 0.1172], ["W", 0.8406, 0.5458, 0.0582], ["S", 0.5076, 0.2125, 0.9984], ["S", 0.5078, 0.2123, 0.117], ["W", 0.0084, 0.8799, 0.0581], ["S", 0.6747, 0.5457, 0.9985], ["S", 0.674, 0.5461, 0.1172], ["W", 0.0083, 0.3796, 0.0584], ["S", 0.6737, 0.0449, 0.9986], ["S", 0.6734, 0.0451, 0.116], ["Si", 0.5781, 0.5359, 0.6283], ["O", 0.1713, 0.1774, 0.8115], ["O", 0.5626, 0.7274, 0.3956], ["O", 0.408, 0.4369, 0.5207], ["O", 0.1797, 0.0617, 0.3098], ["O", 0.9643, 0.9017, 0.81], ["O", 0.6325, 0.1793, 0.8243], ["Si", 0.4677, 0.7934, 0.3777], ["Si", 0.1505, 0.5622, 0.4024], ["Si", 0.3308, 0.2989, 0.7918], ["O", 0.9506, 0.9518, 0.5339], ["O", 0.6144, 0.2136, 0.4176], ["Si", 0.4994, 0.0749, 0.5289], ["O", 0.4209, 0.4018, 0.6197], ["O", 0.2405, 0.8569, 0.3231], ["O", 0.0991, 0.8618, 0.2448], ["O", 0.0192, 0.1801, 0.4812], ["O", 0.7016, 0.4182, 0.779], ["Si", 0.7295, 0.2823, 0.4628], ["Si", 0.0254, 0.4014, 0.7685], ["O", 0.4987, 0.9321, 0.5423], ["O", 0.0897, 0.8865, 0.3887], ["Si", 0.315, 0.3492, 0.5702], ["O", 0.1884, 0.3823, 0.5758], ["Si", 0.1042, 0.0238, 0.7827], ["Si", 0.6103, 0.8798, 0.5409], ["O", 0.0711, 0.1933, 0.6468], ["O", 0.9702, 0.6073, 0.6487], ["Ga", 0.9117, 0.0422, 0.3589], ["Si", 0.2719, 0.5147, 0.7749], ["Si", 0.04, 0.2813, 0.6057], ["O", 0.3607, 0.0796, 0.3821], ["Si", 0.7921, 0.2578, 0.8461], ["O", 0.8234, 0.4153, 0.8627], ["O", 0.6639, 0.8699, 0.5962], ["Si", 0.3318, 0.7342, 0.6969], ["O", 0.1461, 0.5232, 0.8059], ["Ga", 0.8011, 0.9471, 0.2566], ["O", 0.7707, 0.6351, 0.8499], ["O", 0.8054, 0.202, 0.2152], ["O", 0.8926, 0.7916, 0.6311], ["O", 0.9004, 0.2769, 0.7998], ["O", 0.0729, 0.6473, 0.4239], ["O", 0.7445, 0.9169, 0.6908], ["O", 0.3674, 0.6569, 0.7436], ["O", 0.6348, 0.5962, 0.5716], ["Ga", 0.195, 0.1927, 0.6885], ["Si", 0.9859, 0.5295, 0.3096], ["Ga", 0.7237, 0.7704, 0.4245], ["Si", 0.8549, 0.6478, 0.6656], ["O", 0.4071, 0.0462, 0.4773], ["O", 0.5651, 0.0839, 0.2837], ["O", 0.9828, 0.0225, 0.228], ["O", 0.0261, 0.2175, 0.3819], ["O", 0.8498, 0.3889, 0.2902], ["O", 0.2787, 0.0886, 0.6593], ["Si", 0.2219, 0.9784, 0.3511], ["O", 0.8626, 0.7181, 0.7198], ["O", 0.0729, 0.4914, 0.3495], ["O", 0.3101, 0.6753, 0.3919], ["Si", 0.5714, 0.2533, 0.7861], ["O", 0.4506, 0.2726, 0.8158], ["O", 0.3574, 0.4554, 0.8066], ["Si", 0.9979, 0.7173, 0.392], ["Si", 0.0112, 0.2739, 0.4361], ["Si", 0.2805, 0.067, 0.597], ["O", 0.5177, 0.1646, 0.7351], ["O", 0.9851, 0.3802, 0.6296], ["O", 0.6576, 0.2014, 0.5151], ["Si", 0.0482, 0.966, 0.2707], ["Ga", 0.7544, 0.1997, 0.2872], ["Si", 0.9114, 0.0689, 0.5223], ["O", 0.8111, 0.1772, 0.8929], ["O", 0.6646, 0.6196, 0.4768], ["O", 0.9096, 0.6752, 0.5268], ["O", 0.1332, 0.44, 0.4403], ["O", 0.0956, 0.6275, 0.2649], ["Ga", 0.3431, 0.025, 0.7194], ["O", 0.1693, 0.9102, 0.5812], ["O", 0.352, 0.8515, 0.2398], ["O", 0.8161, 0.0789, 0.3075], ["O", 0.4742, 0.8246, 0.6644], ["O", 0.4872, 0.8218, 0.3175], ["O", 0.4388, 0.113, 0.5779], ["O", 0.8588, 0.6878, 0.4253], ["O", 0.9684, 0.4578, 0.7233], ["O", 0.0052, 0.0958, 0.8988], ["Ga", 0.9838, 0.8315, 0.5678], ["O", 0.282, 0.8422, 0.711], ["O", 0.3365, 0.289, 0.7311], ["O", 0.2055, 0.6033, 0.6659], ["O", 0.6272, 0.9139, 0.2325], ["O", 0.7223, 0.7401, 0.2328], ["O", 0.6992, 0.5127, 0.6529], ["Si", 0.0355, 0.5122, 0.6671], ["Si", 0.9361, 0.7604, 0.8393], ["O", 0.4981, 0.9388, 0.4056], ["O", 0.8528, 0.9445, 0.4161], ["Si", 0.806, 0.519, 0.8229], ["O", 0.5236, 0.7212, 0.5164], ["O", 0.2295, 0.9951, 0.774], ["Si", 0.8111, 0.6025, 0.4806], ["O", 0.0249, 0.8298, 0.8908], ["O", 0.1483, 0.3765, 0.7412], ["Si", 0.5479, 0.5898, 0.5222], ["O", 0.9103, 0.9052, 0.3104], ["O", 0.9665, 0.6482, 0.8084], ["O", 0.25, 0.1815, 0.5683], ["O", 0.9421, 0.6353, 0.3388], ["O", 0.7683, 0.4439, 0.4706], ["O", 0.7432, 0.9819, 0.5057], ["O", 0.9188, 0.1686, 0.5692], ["O", 0.0454, 0.0387, 0.7264], ["Si", 0.4679, 0.0649, 0.4201], ["Si", 0.616, 0.8205, 0.6539], ["Si", 0.5083, 0.92, 0.2685], ["O", 0.8637, 0.2746, 0.4444], ["Si", 0.1981, 0.798, 0.2655], ["O", 0.5689, 0.6549, 0.6601], ["Ga", 0.889, 0.8875, 0.6968], ["H", 0.8378, 0.2895, 0.1967], ["H", 0.7828, 0.7161, 0.2138], ["H", 0.643, 0.7214, 0.2114], ["H", 0.7352, 0.1248, 0.1944], ["H", 0.0257, 0.7678, 0.9165], ["H", 0.0736, 0.1428, 0.8721], ["H", 0.8764, 0.1403, 0.8926], ["H", 0.9945, 0.0028, 0.9003]]}, "definitions": "The barrier for holes is the channel's valence edge less the insulator's, and that for electrons is the insulator's conduction edge less the channel's. By our own rule, the glass's valence edge passes over one filled level for every 20 anions, which in oxides usually puts it 0.2 to 0.7 eV under the highest, and with nitrogen can put it further. Its conduction edge passes over up to as many empty levels that are spread over fewer than ten atoms.", "run_times": ["r²SCAN and HSE06 on the channel in our DFT code, 2 runs (3 to 12 atoms): 22 to 28 s each on 16 vCPUs (AMD EPYC, Intel Xeon).", "melt, quench and vibrations of the glass with PET-MAD, 6 runs (116 atoms): 928 to 2,333 s each on 4 vCPUs (AMD EPYC, Intel Xeon).", "r²SCAN relaxation of the glass in our DFT code, 6 runs (116 atoms): 116 to 770 s each on 16 vCPUs (AMD EPYC, Intel Xeon).", "levels of the glass in our DFT code, once with HSE06 and twice with dielectric-dependent PBE0, 6 runs (116 atoms): 387 to 1,150 s each on 16 vCPUs (AMD EPYC, Intel Xeon).", "melt and quench of the film with PET-MAD, 16 runs (128 atoms): 1,965 to 2,548 s each on 4 vCPUs (AMD EPYC).", "relaxation of the sheet on the film with PET-MAD and D3, 16 runs (164 atoms): 379 to 715 s each on 4 vCPUs (AMD EPYC).", "r²SCAN+rVV10 relaxation of the stack in our DFT code, 16 runs (164 atoms): 47 to 336 s each on 16 vCPUs (AMD EPYC, Intel Xeon)."]}